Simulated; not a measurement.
{"film": "amorphous Ga–Zn oxide (Ga:Zn = 2:1)", "defect": "one added H", "method": "Plane-wave PAW DFT in VASP 6.6.1, with the potentials In_d, Ga_d_GW, Zn, O and H, at 450 eV, in a periodic amorphous cell of about 72 metal atoms, made self-consistent at the one k-point (¼, ¼, ¼). Each run begins with a rough one in PBEsol, which in a charged cell gives a BRMIX warning, as it starts from neutral atoms. Every run is a single point at a structure that r²SCAN relaxed in our DFT code, in a cell that a learned potential had quenched. A defect's structure is a minimum from a search about one site. It needn't be the lowest there, nor its charge the stable one. The cell has one defect for about 100 O, and a uniform background cancels any charge. Its O are matched to the perfect film's by the least movement, which also names any vacant site, and a distance from the defect is from the nearest of that site and its H. r²SCAN and LAK are meta-GGAs, and HSE06 is a screened hybrid. A hyperfine coupling, as ESR or ENDOR sees it, is between the cell's one unpaired electron and a nucleus, with the atoms at rest, scalar relativity and no spin–orbit coupling. It has an isotropic (Fermi contact) part and a dipolar one, and its principal values include both. The core's polarisation is included for O, and left out for the metals. The nuclear g-factors are 5.586 for ¹H, −0.758 for ¹⁷O, 1.231 for ¹¹⁵In, 1.344 for ⁶⁹Ga and 0.350 for ⁶⁷Zn, from PySCF's table. An atom's spin is that within its own sphere, so the atoms' spins add up to less than one, and H's small sphere holds only about 37% of a neutral H atom's. The spread is the share of the atoms over which the spin lies, by the participation ratio of their spins' sizes. The pattern's standard deviation is that in field of all the ESR lines together, resolved splittings included, from the couplings of all the cell's In, Ga and H, taken as those isotopes, over all directions, at a g of 2 and in a much greater field. It isn't one line's width, and where one nucleus gives most of it, ESR may see separate lines. In, Ga and Zn count as bonded to O within 2.65, 2.35 and 2.5 Å, and to H within 2.45, 2.2 and 2.25, and H to O within 1.3.", "film's_making": "The film is modelled by 8 cubic, periodic and stoichiometric cells of 168 atoms, with no surface and no hydrogen of their own. A learned potential cooled each from a melt, at 10 K/ps from 1,900 to 700 K, at no pressure. r²SCAN relaxed the cells to zero pressure, though a cube keeps a shear stress of about 1 GPa, and aged them: it put a vacancy (neutral, and +2) or a proton at each O, or a hydride beside each metal atom, relaxed, undid that and relaxed again, and kept any form that was over 0.04 eV lower with no O–O or metal–metal bond. A wider search can still find lower ones. A sputtered or ALD film isn't made so, and its structure may differ.", "known_errors": "Such a form is almost never the stable one, and many sites have none. Of about 2,100, 99% lay over the mean of the two neighbouring charges in HSE06, and a neutral H atom by 1.7 to 3.2 eV. In eight small radicals in r²SCAN, each element's largest principal values were on average within 3% of those of PySCF with all electrons. In another, whose spin lies in a p orbital of O, r²SCAN's isotropic part there was 50% too large, and HSE06's 4%. At a Zn with spin in its d shell, the core's term that is left out can exceed the isotropic coupling. In six defects' cells in r²SCAN, four k-points moved the largest isotropic coupling by at most 3%, though in three the gap closed, so a larger cell, which wasn't tried, might not hold the electron so. LAK's and HSE06's values are at r²SCAN's structure, and would differ at their own. No second code has repeated a film.", "lab_check": "Against the largest principal values at ten nuclei, of interstitial Zn in ZnSe, H in CaF₂, muonium in MgO and the radicals ZnH, GaO and InO, HSE06's median miss was 5%, with eight within 30%, which passes our bars of 15% and three quarters. r²SCAN's was 5%, and LAK's 6%. But the only Ga and In among them, in GaO and InO, were 46 and 68% too small in HSE06, 30 and 44% in r²SCAN, and 10 and 12% in LAK. We found no measured coupling of a vacancy, or in a film.", "series": "Hyperfine couplings: added H atoms in amorphous Ga–Zn oxide (Ga:Zn = 2:1)", "cell": {"name": "cell 3, site 167", "atoms_with_no_defect": "Ga48 Zn24 O96", "side_Å": 12.69, "film's_density_g/cm³": 5.08}, "charge": "0", "hydrogen_is": "H on metal", "atoms_within_4_Å_of_the_defect_or_described_below,_by_their_numbers_in_this_cell,_xyz_in_Å": "H 168: 0.00 0.00 0.00; Zn 69: -1.22 -1.20 0.53; Zn 61: 0.37 -0.49 -1.83; O 84: -1.27 -1.33 -1.40; O 99: 2.16 0.27 -0.98; O 105: -2.47 0.20 1.03; O 150: 0.34 1.51 2.24; O 130: -0.15 -1.43 2.33; Zn 67: 1.39 -0.11 2.47; O 96: 0.88 -2.80 0.06; O 155: 0.61 1.11 -2.85; Zn 71: -1.61 1.22 2.41; O 167: 1.17 2.93 -0.40; Ga 1: 1.54 2.61 1.41; Ga 26: 2.05 1.97 -1.77; O 117: 2.95 -0.95 1.68; Ga 43: 3.52 -0.42 0.01; O 126: -2.36 2.75 -0.20; Ga 10: 0.65 -3.07 1.83; Ga 19: -3.47 1.15 -0.15; Ga 11: 2.00 -2.82 -1.35; O 141: 1.17 -2.17 -2.89; O 143: -2.66 -2.66 0.85; Zn 64: -2.86 -1.39 -2.37", "electrons": "one fewer than O²⁻, OH⁻, H⁻ and H₂ need, as with a neutral H atom or a hole on O", "spin's_spread": {"r²SCAN": 0.03, "LAK": 0.03, "HSE06": 0.026}, "atom_with_the_most_spin_in_its_sphere": {"r²SCAN": "H 168", "LAK": "H 168", "HSE06": "H 168"}, "nuclei,_which_are_any_H_and_the_atoms_with_the_most_spin_or_contact_density": [{"nucleus": "¹H of atom 168", "neighbours_(and_how_many_O_each_metal_has)": "Zn at 1.79 Å (4 O), Zn at 1.93 Å (4 O); nearest O at 2.31 and 2.39 Å", "spin_in_s,_p_and_d": {"r²SCAN": "0.245 0.000 0.000", "LAK": "0.244 0.000 0.000", "HSE06": "0.266 0.000 0.000"}, "isotropic_coupling_MHz": {"HSE06": 1010}, "principal_values_MHz": {"HSE06": [1007, 1010, 1013]}}, {"nucleus": "¹⁷O of atom 84", "neighbours_(and_how_many_O_each_metal_has)": "Zn at 1.87 Å (5 O), Zn at 1.89 Å (4 O), Zn at 1.93 Å (4 O)", "from_the_defect_Å": 2.31, "in_the_perfect_film": "Zn at 1.86 Å (4 O), Zn at 1.87 Å (5 O), Zn at 1.90 Å (4 O)", "moved_from_there_Å": 0.27, "spin_in_s,_p_and_d": {"r²SCAN": "0.008 0.183 0.000", "LAK": "0.008 0.198 0.000", "HSE06": "0.008 0.187 0.000"}, "isotropic_coupling_MHz": {"HSE06": -56}, "principal_values_MHz": {"HSE06": [-19, -21, -127]}}, {"nucleus": "⁶⁷Zn of atom 69", "neighbours": "O at 1.93, 1.95, 2.08 and 2.10 Å; H at 1.79 Å; nearest metal Zn at 2.94 Å", "from_the_defect_Å": 1.79, "moved_from_there_Å": 0.08, "spin_in_s,_p_and_d": {"r²SCAN": "-0.010 0.004 0.066", "LAK": "-0.011 0.002 0.069", "HSE06": "-0.009 0.007 0.055"}, "isotropic_coupling_MHz": {"HSE06": -43.9}, "principal_values_MHz": {"HSE06": [-27.8, -47.3, -56.4]}}, {"nucleus": "¹⁷O of atom 99", "neighbours_(and_how_many_O_each_metal_has)": "Ga at 1.81 Å (4 O), Ga at 1.87 Å (5 O), Zn at 2.13 Å (4 O)", "from_the_defect_Å": 2.39, "in_the_perfect_film": "Ga at 1.82 Å (4 O), Ga at 1.89 Å (5 O), Zn at 2.09 Å (4 O)", "moved_from_there_Å": 0.1, "spin_in_s,_p_and_d": {"r²SCAN": "0.004 0.050 0.000", "LAK": "0.004 0.051 0.000", "HSE06": "0.005 0.047 0.000"}, "isotropic_coupling_MHz": {"HSE06": -35.9}, "principal_values_MHz": {"HSE06": [-26.4, -26.4, -54.9]}}, {"nucleus": "⁶⁷Zn of atom 61", "neighbours": "O at 1.89, 1.92, 2.13 and 2.14 Å; H at 1.93 Å; nearest metal Ga at 2.88 Å", "from_the_defect_Å": 1.93, "in_the_perfect_film": "O at 1.86, 1.91, 2.09 and 2.10 Å; nearest metal Ga at 2.86 Å", "moved_from_there_Å": 0.09, "spin_in_s,_p_and_d": {"r²SCAN": "-0.009 -0.001 0.034", "LAK": "-0.010 -0.002 0.035", "HSE06": "-0.009 0.000 0.029"}, "isotropic_coupling_MHz": {"HSE06": -42.5}, "principal_values_MHz": {"HSE06": [-36.3, -41.6, -49.7]}}, {"nucleus": "⁶⁷Zn of atom 64", "neighbours": "O at 1.87, 1.97, 2.01, 2.24 and 2.34 Å; nearest metal Ga at 2.84 Å", "from_the_defect_Å": 3.97, "in_the_perfect_film": "O at 1.87, 2.00, 2.02, 2.22 and 2.40 Å; nearest metal Ga at 2.85 Å", "moved_from_there_Å": 0.1, "spin_in_s,_p_and_d": {"r²SCAN": "0.005 0.005 0.010", "LAK": "0.005 0.005 0.011", "HSE06": "0.005 0.005 0.007"}, "isotropic_coupling_MHz": {"HSE06": 19.7}, "principal_values_MHz": {"HSE06": [17.4, 18.2, 23.6]}}, {"nucleus": "⁶⁷Zn of atom 67", "neighbours": "O at 1.95, 1.95, 1.99 and 2.03 Å; nearest metal Ga at 2.93 Å", "from_the_defect_Å": 2.83, "in_the_perfect_film": "O at 1.94, 1.94, 1.99 and 2.03 Å; nearest metal Ga at 2.93 Å", "moved_from_there_Å": 0.01, "spin_in_s,_p_and_d": {"r²SCAN": "-0.001 -0.001 0.001", "LAK": "-0.001 -0.001 0.001", "HSE06": "-0.001 -0.001 0.001"}, "isotropic_coupling_MHz": {"HSE06": -3.5}, "principal_values_MHz": {"HSE06": [-3.2, -3.5, -3.8]}}], "ESR_pattern's_standard_deviation_mT": {"whole": {"r²SCAN": 16.9, "LAK": 16.8, "HSE06": 18.1}, "without_the_nucleus_that_adds_most": {"r²SCAN": 0.8, "LAK": 0.8, "HSE06": 0.6}}, "run_times": ["r²SCAN single point with spin, and hyperfine couplings, in VASP (169 atoms): 1,200 s on 16 vCPUs (Intel Xeon).", "LAK single point with spin, and hyperfine couplings, in VASP (169 atoms): 3,670 s on 16 vCPUs (AMD EPYC).", "HSE06 single point with spin, and hyperfine couplings, in VASP (169 atoms): 4,020 s on 32 vCPUs (AMD EPYC)."]}